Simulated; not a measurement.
{"formula": "Li2Fe2Br7", "space_group": "Pc", "property": "orbital make-up of the electronic states", "method": {"name": "r²SCAN+U+rVV10 (U = 2.5 eV on Fe), with Löwdin's projections of the states", "program": "our DFT code", "known_error": "In our tests on eleven compounds of Cr to Ni, VASP's U, which acts on other orbitals than our DFT code's, gave the d states 1 to 9 points more of the valence edge, in one made the lowest empty state another band's, and moved the d states' centre up by up to 0.4 eV and the anion's p down by up to 0.6 in the five where those were compared, while another choice of orbitals often changes a share by 10 to 60% of itself."}, "notes": ["Our DFT code projects the states on free atoms' orbitals, made orthogonal by Löwdin's method, and our own script averages over energy, so counts and shares are approximate.", "A shell's centre is the mean energy of the middle 80% of its filled states, over all its element's atoms, and its marks are the means around their 10% and 90% points. Its count includes its share of the bonds, so a formally empty shell has one too.", "Energies are from the valence-band top, and states are counted down to −12 eV, or −17 for Br 4p. A shell may have gaps between its marks, so its centre is a mean and needn't be a level. Weight in a distant band can pull a mark far out, and the centre too.", "The U lowers the filled states of the shell that it acts on and raises the empty ones, so these figures depend on its size.", "The shares of the highest filled and the lowest empty state are means over any states that are degenerate with them. Those within 0.3 eV can differ, since a flatter band nearby can outweigh that state.", "The rest of the states lies in shells that aren't named, such as most elements' outer s, or in no orbital, as between the atoms. Most metals' empty p shells aren't projected on, so their neighbours' counts and shares take in part of that weight.", "These states are calculated without spin–orbit coupling, which would split Br 4p.", "The remaining notes are on the crystal's structure and ground state.", "In our tests on five chlorides and bromides, the gap in r²SCAN with a U was up to 1.5 eV too narrow.", "r²SCAN+U+rVV10 can choose the wrong magnetic order, or give one to a crystal that really has none.", "With a U, an order of the d orbitals can distort a crystal far more than it really does."], "caution": "The crystal's structure or ground state is in some doubt; see the notes after the results.", "structure": {"cell": {"a": 6.948, "b": 14.695, "c": 6.615, "beta": 110.52}, "sites": [["Li", "2a", 0, 0.1363, 0], ["Li", "2a", 0.4118, 0.3239, 0.774], ["Fe", "2a", 0.6062, 0.1581, 0.3628], ["Fe", "2a", 0.993, 0.4248, 0.0722], ["Br", "2a", 0.1433, 0.2906, 0.9596], ["Br", "2a", 0.1443, 0.4338, 0.479], ["Br", "2a", 0.3031, 0.08, 0.3413], ["Br", "2a", 0.6149, 0.3035, 0.5032], ["Br", "2a", 0.6354, 0.4385, 0.0127], ["Br", "2a", 0.6357, 0.1643, 0.0134], ["Br", "2a", 0.8915, 0.0761, 0.5992]], "relaxed_in": "r²SCAN+U+rVV10 (U = 2.5 eV on Fe)", "starting_structure": "a calculated one from the Alexandria database"}, "values": {"filled_shells": {"Fe 3d": {"electrons_per_atom": 6.1, "centre_eV": -4.99, "lower_mark_eV": -7.1, "upper_mark_eV": -1.3}, "Br 4p": {"electrons_per_atom": 5.6, "centre_eV": -2.33, "lower_mark_eV": -4.0, "upper_mark_eV": -1.1}}, "shares_within_0.3_eV_of_the_valence_band_top_percent": {"Fe 3d": 65, "Br 4p": 34, "the rest": 1}, "shares_within_0.3_eV_of_the_conduction_band_bottom_percent": {"Fe 3d": 78, "Br 4p": 20, "the rest": 3}, "shares_of_the_highest_filled_state_percent": {"Fe 3d": 56, "Br 4p": 43, "the rest": 1}, "shares_of_the_lowest_empty_state_percent": {"Fe 3d": 78, "Br 4p": 19, "the rest": 3}}, "ground_state": {"method": "r²SCAN+U+rVV10", "program": "our DFT code", "energy_above_hull_meV_per_atom": 74, "magnetic_order": "antiferromagnetic"}, "notes_on_the_results": {"notes": ["The remaining notes are on the crystal's structure and ground state.", "The crystal's relaxation moved far from the starting structure.", "The crystal's relaxation began in space group P2_1/c with 22 atoms in the primitive cell, and didn't keep that symmetry.", "The pattern of the opposed spins is in doubt, since the order that was lowest in rougher runs seems to lack a change of structure by which the ground state gained.", "The electrons with a U may settle in several states, and this is the lowest that a search found in this cell."]}, "run_times": {"this_property": ["Our DFT code, r²SCAN+U+rVV10 single point with density of states (22 atoms, 48 k-points, 324-point k-mesh for the density of states, spin-polarised): 15 min on 16 vCPUs (Intel Xeon)."]}}